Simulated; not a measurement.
{"property": "capture of carriers at a defect's level", "host": "α-Al₂O₃", "formula": "Al2O3", "space_group": "R-3c", "defect": "Ge on a site of Al next to Ge on a site of Al", "symbol": "Ge_Al–Ge_Al", "level": "(+2/+1)", "method": "Every value is calculated by DFT, and not measured, in our plane-wave PAW DFT code. Each is under its method's name: the screened hybrid HSE06; DD-r²SCAN, which is r²SCAN with a share of 1/ε∞ = 0.322 of unscreened exact exchange; the middle-range hybrid HISS; or plain r²SCAN, whose gap is too narrow. The cell has 190 sites, on r²SCAN's lattice, with one mean-value k-point and smooth cutoffs centred on 510 eV (HSE06 and HISS) and 540 eV (DD-r²SCAN and r²SCAN). Each charge's start came from a search of many sites, shapes and spins in r²SCAN and HSE06, on an earlier build. HSE06 relaxed those starts. To find two states that a downhill path joins, one charge's structure is then given the other charge and relaxed. Each method relaxed both states at those spins, and followed each along the line through the minima, with closed shells kept unpolarised. Lower electronic states were searched for at both minima's structures, and not at the other points. The points take a looser SCF tolerance than the default, which moved a test's energy by under 0.2 meV. Where the carrier leaves its orbital on the defect, the difference of the two curves is extended as a straight line. Levels have Kumagai and Oba's correction (Phys. Rev. B 89, 195205), and count from that method's own band edges. The ions beyond the cell are added, as a second vibration that a point charge displaces, to the relaxation energies, Huang–Rhys factors, light, barriers and cross-sections. Cross-sections follow Alkauskas, Yan and Van de Walle (Phys. Rev. B 90, 075202), on each method's anharmonic curves. All take HSE06's electron–phonon coupling with the bands within 26 meV of the edge, uncorrected for the cell's charge, and a point charge's Sommerfeld factor at HSE06's harmonic mean mass. That analysis is by our own code. There is no spin–orbit coupling, dispersion term, vibrational entropy or narrowing of the gap by vibrations.", "lab_check": {"result": "This kind missed most of the marks that were set before it was compared with measurements. Only its levels passed. The figures are HSE06's, mostly for Si, Ge and GaN, and no gate oxide or silicon nitride was checked.", "levels": "Passed in HSE06 and DD-r²SCAN, and missed in the other two. 55 of 57 were found, and missed by 0.13 eV on average (10% of the gap), and by up to 0.67. DD-r²SCAN's missed by 0.13, HISS's by 0.18 and r²SCAN's by 0.28. Differences within a host missed by 0.14 eV, which is 90% of their mean size, though those over 0.2 eV had the right sign in 93% of pairs. The only three in oxides (Ga₂O₃ and ZnO) were all about 0.4 eV too shallow (34 to 71% of their depth). HSE06's gaps of GaN and AlN are 8% too narrow, and the other hybrids' 5 to 16% too wide. Oxides' gaps may be further off.", "relaxation_energies": "Missed. 20 were too large by 0.17 eV on average (53% of the measured mean), as an offset and not a factor, and the other hybrids' were larger still. In GaN about 0.07 eV of that comes from how the measured ones are defined. Changes within a host were good to 28%, and those over 0.1 eV had the right sign in 96% of pairs. Ten phonon energies were 37% too low, largely as they leave out the ions beyond the cell.", "light": "Missed. All 16 energies were too low, by 0.45 eV on average (17%; DD-r²SCAN's missed by 12% and HISS's by 11%) and by up to 1.3 in ZnO, though changes over 0.2 eV within a host all had the right sign. Ten widths in GaN were within 11% on average, but their order was unreliable.", "cross_sections": "Missed badly. 30 of 44 got a value. The 16 that release under three times their relaxation energy were off by a median factor of 10, and by up to 10⁵. The other 14 were off by a median factor of about 6,000, and by up to 10¹⁰ or more, nearly all too low, as were all 7 at attractive centres.", "barriers": "Missed. The cross-sections' own had a value for only 11, which missed by 0.02 eV on average, or as much as their size. Of the 16 classical barriers on the curves, 8 were under 0.1 eV, and the rest were 0.12 to 2.3 eV. So a high barrier or a small cross-section here doesn't show that the real capture is slow."}, "known_error": "A random sample, of 69 levels of 25 defects, was repeated in HSE06 in a cell about twice as large, at one k-point. In gaps over 2 eV the levels moved by 0.3% of the gap on average, the relaxation energies by 1.5% of their mean and the barriers by 5% of theirs. In narrower gaps those were 1.3%, 7% and 27%, the last mostly in a few cases. Cross-sections typically moved under twofold, but at worst by over 10⁵ (in Ge). By the later, fuller set of those repeats, about one in nine distances between the minima, and one in seven Huang–Rhys factors, moved by 10% or more. Searching 26 crossings in all coordinates changed their barriers by about 20% of their mean, and lowered 5 by over 0.1 eV. In a small cell, VASP's HSE06 repeated 172 sums of the two relaxation energies to 0.3% of their mean in the wider gaps, and to 0.5% in the narrower. In one more it ended in another electronic state, and was 55% higher. A barrier that rests on an extended curve is rough. Searching 61 defects again, with three times the random moves, found a lower state at 7 of their 183 stable charges (4%).", "definitions": "Q is the mass-weighted distance along the straight line from the higher charge's minimum (x = 0) to the lower's (x = 1). A charge's relaxation energy is its energy at the other's structure above its own minimum. Its phonon energy is from the cell's curvature along Q about that minimum, and its Huang–Rhys factor counts the phonons in its relaxation. A barrier on the curves is the least classical energy at which the two states meet, with the carrier at its band's edge. Tunnelling or a crossing off the line can make a real activation energy far lower, and a repulsive centre's field adds to it. Marcus's is (released − λ)²/4λ, for the mean relaxation energy λ, where the two are within twofold. A capture is inverted if it releases more than the final charge's relaxation energy. Light's energies are vertical ones, between the level and that band's edge. They're given where they lie in the gap and both charges keep the carrier on the defect, and don't show that it glows. A width is at half height, for a Gaussian. It takes one vibration along the line for all those in the cell, and so is narrower than they would give wherever soft and stiff ones both take part. A cross-section is for direct capture by many phonons alone, into one final structure, and is the coefficient over √(3kT/m), with the density-of-states mass. It leaves out capture through excited or hydrogen-like states, other vibrations, Auger capture and light, so a real one can be far larger. The carrier is taken to be in its band, though many oxides trap holes by themselves. A host's atom between the sites, with an empty site beside it, has sometimes just swung aside by about 1 Å, with its bonds whole. A small v is a vacancy.", "notes_with_values_in_HSE06_unless_they_name_another_method": ["Some of these results are doubtful; see the notes after them."], "band_gap_eV": {"HSE06": 8.11, "DD-r²SCAN": 10.15, "HISS": 9.45, "r²SCAN": 7.15}, "level_above_valence_band_eV": {"HSE06": 5.49, "DD-r²SCAN": 6.71, "HISS": 6.3, "r²SCAN": 4.62}, "distance_between_the_minima_u½Å": {"HSE06": 1.92, "DD-r²SCAN": 2.16, "HISS": 2.08, "r²SCAN": 1.93}, "longest_move_of_an_atom_Å": {"HSE06": 0.22, "DD-r²SCAN": 0.26, "HISS": 0.24, "r²SCAN": 0.22}, "part_of_each_relaxation_energy_from_ions_beyond_the_cell_eV": 0.39, "states": [{"charge": 2, "net_spin_μB": 0, "structure_in_HSE06": "One Ge lies on a 6-fold site of Al, with 6 O at 1.84 to 1.95 Å. One Ge lies on a 6-fold site of Al, with 6 O at 1.82 to 2.02 Å. Those two atoms are 3.55 Å apart.", "relaxation_energy_eV": {"HSE06": 2.06, "DD-r²SCAN": 2.33, "HISS": 2.3, "r²SCAN": 1.99}, "phonon_energy_meV": {"HSE06": 66, "DD-r²SCAN": 65, "HISS": 67, "r²SCAN": 65}, "Huang_Rhys_factor": {"HSE06": 29.0, "DD-r²SCAN": 33.0, "HISS": 32.0, "r²SCAN": 28.0}}, {"charge": 1, "net_spin_μB": 1, "structure_in_HSE06": "One Ge lies on a 6-fold site of Al, with 6 O at 1.93 to 2.13 Å. One Ge lies on a 6-fold site of Al, with 6 O at 1.83 to 1.98 Å. Those two atoms are 3.54 Å apart.", "relaxation_energy_eV": {"HSE06": 1.67, "DD-r²SCAN": 2.0, "HISS": 2.01, "r²SCAN": 1.52}, "phonon_energy_meV": {"HSE06": 60, "DD-r²SCAN": 58, "HISS": 60, "r²SCAN": 59}, "Huang_Rhys_factor": {"HSE06": 25.0, "DD-r²SCAN": 31.0, "HISS": 31.0, "r²SCAN": 23.0}}], "electron_capture": {"reaction": "Ge_Al–Ge_Al(+2) + e⁻ → Ge_Al–Ge_Al(+1)", "centre": "attractive", "energy_released_eV": {"HSE06": 2.63, "DD-r²SCAN": 3.44, "HISS": 3.15, "r²SCAN": 2.53}, "barrier_on_the_curves_eV": {"HSE06": "not found, as the level stops moving", "DD-r²SCAN": "not found, as the level stops moving", "HISS": "not found, as the level stops moving"}, "Marcus's_barrier_eV": {"HSE06": 0.08, "DD-r²SCAN": 0.19, "HISS": 0.11, "r²SCAN": 0.08}, "emitted_light_eV": {"HSE06": 0.96, "DD-r²SCAN": 1.44, "HISS": 1.14, "r²SCAN": 1.01}, "its_width_at_0_K_eV": {"HSE06": 0.59, "DD-r²SCAN": 0.59, "HISS": 0.6, "r²SCAN": 0.59}, "absorbed_light_that_frees_the_carrier_eV": {"HSE06": 4.69, "DD-r²SCAN": 5.78, "HISS": 5.45, "r²SCAN": 4.52}, "doubts_on_the_cross_section": "An attractive centre often captures much faster through its hydrogen-like states.", "direct_multiphonon_cross_section_at_300_K_cm²": {"r²SCAN": 7.1e-15}, "in_HSE06": {"coupling_eV_per_u½Å": 0.18, "coupling_taken_at": "Ge_Al–Ge_Al(+1)", "Sommerfeld_factor_at_300_K": 20.0}}, "hole_capture": {"reaction": "Ge_Al–Ge_Al(+1) + h⁺ → Ge_Al–Ge_Al(+2)", "centre": "repulsive", "energy_released_eV": {"HSE06": 5.49, "DD-r²SCAN": 6.71, "HISS": 6.3, "r²SCAN": 4.62}, "barrier_on_the_curves_eV": {"DD-r²SCAN": "over 2.5"}, "Marcus's_barrier_eV": {"HSE06": 1.76, "DD-r²SCAN": 2.38, "HISS": 1.99, "r²SCAN": 1.17}, "emitted_light_eV": {"HSE06": 3.43, "DD-r²SCAN": 4.37, "HISS": 4.0, "r²SCAN": 2.63}, "its_width_at_0_K_eV": {"HSE06": 0.86, "DD-r²SCAN": 0.88, "HISS": 0.89, "r²SCAN": 0.84}, "absorbed_light_that_frees_the_carrier_eV": {"HSE06": 7.16, "DD-r²SCAN": 8.71, "HISS": 8.3, "r²SCAN": 6.15}, "direct_multiphonon_cross_section_at_300_K_cm²": {"HSE06": "under 1e-24", "DD-r²SCAN": "under 1e-24", "HISS": "under 1e-24", "r²SCAN": "under 1e-24"}, "in_HSE06": {"coupling_eV_per_u½Å": 0.018, "coupling_taken_at": "Ge_Al–Ge_Al(+2)", "Sommerfeld_factor_at_300_K": 0.0013}}, "agreement_between_methods": {"the_level_lies": {"in the gap's upper half": "HSE06, DD-r²SCAN, HISS and r²SCAN"}, "the_electron's_capture_is": {"inverted": "HSE06, DD-r²SCAN, HISS and r²SCAN"}, "the_hole's_capture_is": {"inverted": "HSE06, DD-r²SCAN, HISS and r²SCAN"}, "range_of_λ_among_the_hybrids_as_percent_of_its_mean": 15}, "atoms_in_HSE06": {"orbital_that_takes_the_carrier": "By Löwdin's projections at x = 0.5 and one k-point, which can make like atoms differ, it has 43% on Ge1 (mostly s), 9% on O6 (mostly p), 8% on O4 (mostly p), 8% on O5 (mostly p), 6% on O8 (mostly p) and 5% on O11 (mostly p), and 2% on the half of the atoms that is furthest from the defect.", "bonds_and_near_distances_that_change_most_Å_from_+2_to_+1": ["O6–Ge1 1.875 → 2.101", "O11–Ge1 1.952 → 2.131", "O8–Ge1 1.942 → 2.106", "O6–Ge2 2.017 → 1.876", "O5–Al1 2.035 → 1.923", "O5–Ge1 1.840 → 1.947"], "columns": "atom | place at x = 0, in Å from the defect's middle | move to x = 1, in Å | moments at x = 0 and 1, in μB | Bader charges likewise", "nearest_atoms": ["Ge1 | 0.00 -1.39 -1.10 | 0.02 -0.05 0.09 | 0.00 0.37 | 2.59 1.96", "Ge2 | 0.00 1.39 1.10 | -0.03 0.01 -0.01 | 0.00 0.01 | 2.59 2.59", "O2 | 0.89 0.00 1.90 | 0.00 0.00 -0.01 | 0.00 0.00 | -1.56 -1.57", "O3 | -1.64 1.27 1.90 | -0.02 0.03 0.05 | 0.00 0.01 | -1.56 -1.58", "O4 | -0.91 -2.74 -0.25 | -0.09 -0.15 0.02 | 0.00 0.11 | -1.57 -1.59", "O5 | 1.63 -1.46 -0.25 | 0.16 -0.04 0.03 | 0.00 0.11 | -1.57 -1.60", "O6 | -0.76 0.10 -0.25 | -0.07 0.20 0.05 | 0.00 0.12 | -1.50 -1.51", "O7 | 0.73 -2.62 -2.39 | 0.03 -0.03 -0.03 | 0.00 0.04 | -1.61 -1.62", "O8 | -1.46 -1.39 -2.39 | -0.06 -0.03 -0.08 | 0.00 0.07 | -1.61 -1.64", "O9 | -0.72 2.62 -0.23 | 0.00 0.08 0.00 | 0.00 0.01 | -1.61 -1.62", "O10 | 1.43 1.36 -0.23 | 0.01 0.00 -0.01 | 0.00 0.00 | -1.61 -1.62", "O11 | 0.71 -0.11 -2.39 | 0.02 0.05 -0.08 | 0.00 0.06 | -1.61 -1.64", "Al1 | 2.38 -2.78 1.11 | 0.02 0.01 -0.01 | 0.00 0.00 | 2.59 2.59"]}, "curves_in_HSE06": {"columns": "x | Q in u½Å | the cell's energy in eV above its own minimum, of Ge_Al–Ge_Al(+2) | of Ge_Al–Ge_Al(+1). Brackets mark a point that the curve leaves out, as one charge's electrons are changing their state there or before it, and a dash one that wasn't obtained.", "points": ["-1.06 | -2.04 | 2.622 | (4.362)", "-0.80 | -1.53 | 1.419 | (3.114)", "-0.54 | -1.04 | 0.618 | 2.256", "-0.28 | -0.53 | 0.156 | 1.697", "0.00 | 0.00 | 0.000 | 1.277", "0.25 | 0.48 | 0.117 | 0.838", "0.50 | 0.96 | 0.448 | 0.396", "0.75 | 1.44 | 0.971 | 0.100", "1.30 | 2.49 | 2.676 | 0.138", "1.62 | 3.11 | 3.986 | 0.593", "1.96 | 3.76 | 5.561 | 1.390", "2.32 | 4.46 | 7.446 | 2.587"]}, "host_crystal": {"primitive_cell_Å": ["-4.7596 0.0000 0.0000", "2.3798 -4.1219 0.0000", "-2.3798 1.3740 4.3321"], "supercell_matrix": [[-2, -3, -1], [0, 2, -1], [3, 0, -1]], "nearest_image_Å": 12.7, "means_over_directions_in_r²SCAN": {"optical_permittivity": 3.1, "static_permittivity": 10.1, "mean_longitudinal_optical_phonon_meV": 108}, "masses_of_one_band_and_valley_in_HSE06": {"electron": {"density_of_states": 0.38, "harmonic_mean": 0.38}, "hole": {"density_of_states": 2.1, "harmonic_mean": 0.9}}}, "notes_on_the_results": {"notes_with_values_in_HSE06_unless_they_name_another_method": ["This Ge_Al–Ge_Al(+1) lies 0.06 eV above the lowest that was found at that charge, and so is metastable. The level between the two charges' lowest states is at 5.42 eV from the valence band's edge.", "Ge_Al–Ge_Al(+1) is never the lowest charge (a negative U), by at least 0.35 eV: +2 and 0 are equal at 5.07 eV from the valence band's edge.", "In the search for starts this pair at +2 lay above its separated parts at every Fermi level, so there it isn't bound, and would last only while they can't move.", "In HSE06, DD-r²SCAN and HISS the level stops moving along the line before it reaches the conduction band. An excited state, which an extended curve may follow, or other motions could still take it there, so this doesn't show that electrons are captured slowly.", "In HSE06, DD-r²SCAN and HISS the carrier moves to other atoms on the way to the conduction band, and the curves follow it. Its first orbital might still reach the band.", "In r²SCAN the carrier moves to other atoms on the way to the conduction band, and the curves follow it. Its first orbital might give a lower barrier."]}, "run_times": ["HSE06 relaxation and search for lower electronic states in our DFT code, 4 runs (190 atoms): 18 to 34 s each on one H100.", "HSE06 in our DFT code: both charges' relaxations, the points of both curves, and the searches for lower electronic states (190 atoms): 162 s on one H100.", "HSE06 relaxation of the perfect supercell, and band edges in the primitive cell, in our DFT code (190 atoms): 22 s on one H200.", "HSE06 electron–phonon couplings with the band edges in our DFT code (190 atoms): 113 s on one H100.", "DD-r²SCAN in our DFT code: both charges' relaxations, the points of both curves, and the searches for lower electronic states (190 atoms): 207 s on one H100.", "DD-r²SCAN relaxation of the perfect supercell, and band edges in the primitive cell, in our DFT code (190 atoms): 14 s on one H200.", "HISS in our DFT code: both charges' relaxations, the points of both curves, and the searches for lower electronic states (190 atoms): 202 s on one H100.", "HISS relaxation of the perfect supercell, and band edges in the primitive cell, in our DFT code (190 atoms): 28 s on one H200.", "r²SCAN in our DFT code: both charges' relaxations, the points of both curves, and the searches for lower electronic states (190 atoms): 650 s on 32 vCPUs (AMD EPYC 9755).", "r²SCAN relaxation of the perfect supercell, and band edges in the primitive cell, in our DFT code (190 atoms): 12 s on 32 vCPUs (AMD EPYC)."]}